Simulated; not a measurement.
{"formula": "Er3Al5O12", "space_group": "Ia-3d", "property": "sound speeds, the Debye temperature, and rough estimates of the thermal conductivity", "method": {"name": "Christoffel's equation for sound, starting from the crystal as relaxed in SCAN", "program": "VASP 6.6.1", "run_in": "SCAN", "by_quantity": ["Debye temperature, longitudinal speed of sound, transverse speed of sound: SCAN, from the elastic constants"], "in_general": "The elastic constants, from strained cells in the ground state's own method, give the speeds and the Debye temperature. Cahill's model gives the conductivity of a glass, and Slack's formula a rough one for the crystal, with no scattering calculated and the anharmonicity guessed from Poisson's ratio. In our test on 51 measured crystals, with r²SCAN's elastic constants, Slack's was typically off by a factor of 2.6, either way. The ground state's own program gives the stresses. Our own scripts fit the elastic constants to them, and apply the published formulas.", "caveats": ["Our PAW files hold the 4f electrons of Er in the core, as those of a trivalent ion, so its 4f moments and levels are left out unless a method treats that shell by name."]}, "values": {"longitudinal_sound_speed_of_a_polycrystal_in_km/s": 7.36, "shear_sound_speed_of_a_polycrystal_in_km/s": 4.22, "Debye_mean_of_the_sound_speeds_in_km/s": 4.69, "highest_sound_speed_in_any_direction_in_km/s": 7.38, "lowest_sound_speed_in_any_direction_in_km/s": 4.18, "acoustic_impedance_of_a_polycrystal_in_MRayl": 48.0, "Debye_temperature_from_the_elastic_constants_in_K": 637, "least_lattice_thermal_conductivity_at_300_K_by_Cahill's_model_in_W/(m_K)": 1.41, "lattice_thermal_conductivity_at_300_K_by_Slack's_formula_in_W/(m_K)": 5.8}, "structure": {"cell": {"a": 11.902}, "sites": [["Er", "24c", 0.125, 0, 0.25], ["Al", "16a", 0, 0, 0], ["Al", "24d", 0.375, 0, 0.25], ["O", "96h", 0.0299, 0.0516, 0.6493]], "relaxed_in": "SCAN", "starting_structure": "a measured one from the Crystallography Open Database"}, "notes_on_the_results": {"notes": ["Sound, from the elastic constants by VASP's SCAN: in a polycrystal 7.36 km/s lengthwise and 4.22 in shear, from a bulk modulus of 198 GPa, a shear modulus of 116 GPa and a density of 6.53 g/cm³. Its acoustic impedance is 48.0 MRayl.", "The three waves' speeds in km/s are 7.32, 4.25 and 4.25 along a. Over all directions they range from 4.18 to 7.38.", "Debye temperature: 637 K, from a mean speed of 4.69 km/s, which is over the single crystal's directions and weights the slowest waves most.", "Cahill's model gives 1.41 W/(m K) at 300 K for the conductivity that its lattice would have as a glass, which is roughly the least that it could have.", "Slack's formula gives 5.8 W/(m K) at 300 K, for 80 atoms in the primitive cell and a Grüneisen parameter of 1.52, which is only guessed from Poisson's ratio, 0.25. No scattering of phonons was calculated."]}, "run_times": {"this_calculation": ["The learned potential PET-OMat, finite-difference Hessian to precondition DFT's relaxation, 2 runs (80 atoms): 17 s each on 4 vCPUs (Intel Xeon).", "VASP, SCAN relaxation in a fixed cell for the elastic constants, 2 runs (80 atoms, 3×3×3 k-mesh): 29 min (3 steps) and 83 min (7 steps) on 32 vCPUs.", "Together these used 60 vCPU-hours."]}}